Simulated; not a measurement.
{"formula": "Sr2YbIrO6", "space_group": "P2_1/c", "property": "relaxed structure and formation energy", "method": {"name": "r²SCAN", "program": "our DFT code", "known_error": "On oxides and halides in our tests, it missed measured formation enthalpies by 0.07 eV per atom and volumes by 1% on average. Its competing phases and elements may have used any of our builds. Put on one zero, their energies agreed within 0.13 meV per atom in nine of ten, but about one magnetic run in fifty ended in another state."}, "notes": ["A learned potential took the relaxation's first steps, and DFT finished it. No distortion of lower symmetry was looked for, except any that an order of spins or orbitals brings, so the crystal may be unstable against one.", "The values with spin–orbit coupling rest on a further run, with no atom moved and the spins started along c. All the others leave it out. In our tests on six compounds, our DFT code and VASP differed by 0.01 eV per atom on average in the coupling's effect on the formation energy.", "The hull is built from a list of measured and predicted phases of these elements, in the same method. Most of those were relaxed by a learned potential and then loosely by DFT, which in a few left the potential's cell as it was.", "In our tests the cohesive energies of 22 transition metals missed by 0.4 eV per atom on average, and a compound carries its elements' errors in proportion.", "The states at the Fermi level are averaged over about 0.1 eV.", "A label such as O1 counts that element's sites, in the structure's order.", "The formation energy is relative to fcc Sr (ferromagnetic in r²SCAN, unlike the real metal; the moments lower that metal by about 8 meV per Sr atom), fcc Yb, fcc Ir and O₂ molecules.", "Our list of phases has no other structure of this formula, so none was compared.", "r²SCAN binds trivalent Yb too weakly, by about 0.6 eV for each Yb atom beyond its usual error, and divalent YbCl₂ by 0.4, in our tests against measurement. It also puts Yb's filled 4f levels too high, which narrows the gap of a compound of divalent Yb or closes it.", "The magnetic orders were compared without spin–orbit coupling, which is strong on Ir, and can change which is lowest.", "r²SCAN can give a metal moments that are too large, or that the real one lacks, and can choose the wrong order."], "caution": "Some of these results are doubtful; see the notes after them.", "structure": {"cell": {"a": 5.756, "b": 5.755, "c": 9.936, "beta": 125.03}, "sites": [["Sr", "4e", 0.2572, 0.03, 0.7515], ["Yb", "2a", 0, 0, 0], ["Ir", "2d", 0.5, 0, 0.5], ["O", "4e", 0.1973, 0.0122, 0.2637], ["O", "4e", 0.2664, 0.7031, 0.0339], ["O", "4e", 0.333, 0.229, 0.0359]], "relaxed_in": "r²SCAN", "before_relaxation": {"source": "a guess, made by putting other elements into another crystal's structure, and relaxing or resizing it with learned potentials", "space_group": "P2_1/c", "cell": {"a": 5.767, "b": 5.78, "c": 9.975, "beta": 125.09}, "sites": [["Sr", "4e", 0.2578, 0.0325, 0.7508], ["Yb", "2a", 0, 0, 0], ["Ir", "2d", 0.5, 0, 0.5], ["O", "4e", 0.1941, 0.0132, 0.2635], ["O", "4e", 0.265, 0.7037, 0.0354], ["O", "4e", 0.336, 0.2288, 0.0378]]}}, "values": {"formation_energy_eV_per_atom": -2.521, "energy_above_hull_meV_per_atom": 0, "cohesive_energy_eV_per_atom": 5.5, "band_gap_eV": 0.0, "states_at_fermi_level_per_eV_per_atom": 0.25, "unenhanced_sommerfeld_coefficient_mJ_per_K2_per_mol_of_atoms": 0.58, "density_g_per_cm3": 7.84, "volume_Å3_per_atom": 13.48, "magnetic_order": "ferromagnetic", "kind_of_order_is_decided_in_this_method": true, "net_moment_μB_per_formula_unit": 3.0, "formation_energy_with_spin_orbit_eV_per_atom": -2.549, "band_gap_with_spin_orbit_eV": 0.0, "states_at_fermi_level_with_spin_orbit_per_eV_per_atom": 0.23, "dimensions_of_bonding": 3, "is_polar": false, "nearest_neighbours_Å": {"Ir–O": 1.95, "Yb–O": 2.18, "Sr–O": 2.54}, "neighbours": {"Sr": "10 O at 2.54 to 3.24 Å [2 more O at 3.35 to 3.40 Å]", "Yb": "6 O (4 at 2.18 and 2 at 2.19 Å) [YbO₆ octahedron]", "Ir": "6 O (2 at 1.95, 2 at 1.96 and 2 at 1.97 Å) [IrO₆ octahedron]", "O1": "1 Ir at 1.96 Å, 1 Yb at 2.18 Å and 4 Sr (2 at 2.54 to 2.67 and 2 at 3.15 to 3.24 Å)", "O2": "1 Ir at 1.95 Å, 1 Yb at 2.19 Å and 3 Sr (1 at 2.57, 1 at 2.78 and 1 at 2.88 Å)", "O3": "1 Ir at 1.97 Å, 1 Yb at 2.18 Å and 3 Sr (1 at 2.55, 1 at 2.79 and 1 at 2.84 Å)"}, "shortest_distances_of_other_pairs_Å": {"Sr–Ir": 3.38, "Sr–Yb": 3.39}, "lowest_mixture_of_other_formulas": [{"formula": "Sr5Ir3O12", "space_group": "P-62m", "share_of_atoms": 0.5, "formation_energy_eV_per_atom": -2.079, "structure_is_by_analogy": true}, {"formula": "Yb2O3", "space_group": "Ia-3", "share_of_atoms": 0.25, "formation_energy_eV_per_atom": -3.469, "structure_is_from": "the Materials Project"}, {"formula": "Sr3IrO6", "space_group": "P1", "share_of_atoms": 0.25, "formation_energy_eV_per_atom": -2.306, "structure_is_by_analogy": true}], "energy_above_that_mixture_meV_per_atom": -38}, "notes_on_the_results": {"notes": ["Through its 10 O, Sr shares faces with 2 Sr, 2 Yb and 2 Ir, edges with 4 Sr, 2 Yb and 2 Ir, and corners with 8 Sr. Through its 6 O, Yb shares faces with 4 Sr, edges with 4 Sr, and corners with 6 Ir. Through its 6 O, Ir shares faces with 4 Sr, edges with 4 Sr, and corners with 6 Yb.", "The relaxed crystal is itself among the listed phases, one built by analogy with a form of Sr₂LuIrO₆.", "It has no gap, as the valence and conduction bands overlap, by at least 0.44 eV.", "With spin–orbit coupling it has no gap, as the valence and conduction bands, of both spins together, overlap by at least 0.23 eV. Without it there is none, as they overlap by at least 0.44 eV. The two overlaps come from different k-points, so a change in them needn't all be the coupling's.", "With an open 4f shell on Yb, the crystal may really have a gap: in our tests r²SCAN left none in NaYbS₂, to which HSE06 gave 2.2 eV."]}, "run_times": {"relaxation_and_ground_state": ["The learned potential PET-MAD, first guess at the structure, which DFT may not use (20 atoms): 18 s on 4 vCPUs (AMD EPYC).", "Our DFT code, r²SCAN single point, 2 runs (20 atoms): 30 s (72 k-points, light settings) and 38 s (36 k-points, spin-polarised) on 4 vCPUs (Intel Xeon).", "Our DFT code, r²SCAN single point, 26 runs (spin-polarised): from 18 s (20 atoms, 72 k-points, light settings) to 10 min (80 atoms, 96 k-points) on 16 vCPUs (Intel Xeon), summing to 44 min.", "Our DFT code, r²SCAN relaxation, 5 runs (spin-polarised): from 84 s (20 atoms, 150 k-points, 7 steps) to 5.3 min (80 atoms, 40 k-points, 7 steps) on 16 vCPUs (Intel Xeon), summing to 16 min.", "Our DFT code, r²SCAN single point with band energies, 3 runs (20 atoms, 384 k-points, spin-polarised): from 79 s (bands at 5 k-points) to 3.0 min (bands at 226 k-points) on 16 vCPUs (Intel Xeon), summing to 6.2 min.", "Our DFT code, r²SCAN single point with density of states (20 atoms, 64 k-points, 512-point k-mesh for the density of states, spin-polarised): 32 s on 16 vCPUs (AMD EPYC).", "Our DFT code, r²SCAN+SOC single point with density of states (20 atoms, 64 k-points, 512-point k-mesh for the density of states): 4.2 min on 16 vCPUs (Intel Xeon).", "Our DFT code, r²SCAN+SOC single point with band energies (20 atoms, 64 k-points, bands at 17 k-points): 2.1 min on 16 vCPUs (Intel Xeon).", "Together these used 19 vCPU-hours."]}}